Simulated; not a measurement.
{"formula": "ZnInF5·7H2O", "space_group": "P-1", "property": "spin–orbit splittings at the band edges", "method": {"name": "r²SCAN with spin–orbit coupling", "program": "dft", "known_error": "In our tests on 11 semiconductors with no atom heavier than tellurium, r²SCAN's split-off energies were typically 5% under the measured ones (in Carrier and Wei, arXiv:cond-mat/0403409), while its gaps are usually too narrow, and its spin splittings have had only one test against measurement (Sakano et al., arXiv:1205.3005)."}, "notes": ["The bands, and so the gap, were made self-consistent with spin–orbit coupling, with no atom moved.", "The crystal has an inversion, which with time reversal keeps every level twofold, so no band's spins are split.", "The remaining notes are on the crystal's structure and ground state.", "In a crystal of molecules, the gap in r²SCAN+rVV10 was typically 35 to 45% narrower than by G₀W₀ in our tests."], "structure": {"cell": {"a": 6.581, "b": 8.89, "c": 8.896, "alpha": 102.99, "beta": 97.83, "gamma": 96.51}, "sites": [["Zn", "1a", 0, 0, 0], ["Zn", "1g", 0, 0.5, 0.5], ["In", "1e", 0.5, 0.5, 0], ["In", "1f", 0.5, 0, 0.5], ["O", "2i", 0.0498, 0.5098, 0.2762], ["O", "2i", 0.0445, 0.819, 0.1205], ["O", "2i", 0.0558, 0.2643, 0.464], ["O", "2i", 0.1305, 0.879, 0.8251], ["O", "2i", 0.2992, 0.1114, 0.0967], ["O", "2i", 0.3109, 0.569, 0.5688], ["O", "2i", 0.3217, 0.2997, 0.8318], ["H", "2i", 0.024, 0.8004, 0.4813], ["H", "2i", 0.0589, 0.5369, 0.8146], ["H", "2i", 0.0475, 0.8244, 0.7221], ["H", "2i", 0.1105, 0.8567, 0.2318], ["H", "2i", 0.1256, 0.7407, 0.07], ["H", "2i", 0.1796, 0.4799, 0.2459], ["H", "2i", 0.2031, 0.2522, 0.4885], ["H", "2i", 0.1838, 0.2625, 0.8556], ["H", "2i", 0.2537, 0.9356, 0.8025], ["H", "2i", 0.3378, 0.2242, 0.1392], ["H", "2i", 0.387, 0.0591, 0.1598], ["H", "2i", 0.3994, 0.5545, 0.6599], ["H", "2i", 0.3876, 0.206, 0.8001], ["H", "2i", 0.3954, 0.6455, 0.5296], ["F", "2i", 0.1876, 0.9175, 0.4171], ["F", "2i", 0.2373, 0.6041, 0.9792], ["F", "2i", 0.3989, 0.4194, 0.1849], ["F", "2i", 0.4429, 0.2242, 0.5089], ["F", "2i", 0.4569, 0.033, 0.7354]], "relaxed_in": "r²SCAN+rVV10", "starting_structure": "a measured one from the Crystallography Open Database"}, "values": {"r²SCAN_gap_without_the_coupling_eV": 4.88, "r²SCAN_gap_with_the_coupling_eV": 4.88, "valence_top_at": "Γ", "conduction_bottom_at": "Γ", "valence_spin_splitting_meV": 0, "valence_spin_splitting_coefficient_α_eV_Å": 0, "conduction_spin_splitting_meV": 0, "conduction_spin_splitting_coefficient_α_eV_Å": 0}, "ground_state": {"method": "r²SCAN+rVV10", "program": "dft", "energy_above_hull_meV_per_atom": 0, "magnetic_order": "none"}, "notes_on_the_results": {"notes": ["Without the coupling, neither edge is a threefold level that lies clear of the other bands, so no split-off energy is given."]}, "run_times": {"this_property": ["r²SCAN single point, 2 runs (56 atoms): 11 s (24 k-points) and 44 s (96 k-points) on 16 vCPUs (Intel Xeon).", "r²SCAN single point with band energies, 2 runs (56 atoms, 24 k-points): 11 s (bands at 7 k-points) and 24 s (bands at 68 k-points) on 16 vCPUs (Intel Xeon).", "r²SCAN+SOC single point with band energies (56 atoms, 24 k-points, with a search for the band edges over many further k-points): 25 s on 16 vCPUs (Intel Xeon).", "Together these used 31 vCPU-minutes."]}}